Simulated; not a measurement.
{"formula": "HfPdAs", "space_group": "P-62m", "property": "electron–phonon coupling and superconductivity", "method": {"name": "Harmonic phonons and their coupling to the electrons by linear response in r²SCAN, without spin–orbit coupling, and then the isotropic Eliashberg equations, with an assumed μ* of 0.13, the conventional value (arXiv:cond-mat/9604124), which we take at the phonons' root mean square energy", "program": "dft", "known_error": "In our tests on 39 superconductors it gave 0.3 to 5.5 times the measured transition temperature, and typically 1.3 times, on 20 its λ was typically 1.5 times the value inferred from experiment, and a few metals that hardly superconduct, or don't, got transitions of up to 12 K."}, "notes": ["The mesh of phonons stands for a supercell 12 Å wide. The electrons' smearing of 0.4 eV, with which the phonons were calculated, can hide a weak charge-density wave. For the sums over the Fermi surface, the phonons and their coupling were interpolated onto a much denser mesh.", "Our own script gets the gap at 0 K, which is Δ and not 2Δ, from the isotropic transition by Mitrović's fit, the coherence length from that gap, and the penetration depth from λ and the plasma energy, as means over directions for a crystal without defects."], "caution": "Some of these results are doubtful; see the notes after them.", "values": {"electron_phonon_coupling_lambda": 0.83, "lambda_by_the_element_that_moves": {"Hf": 0.42, "Pd": 0.27, "As": 0.15}, "three_lowest_branches_share_of_lambda_percent": 34, "most_strongly_coupled_share_of_the_zone_that_gives_half_of_lambda_percent": 41, "superconducting_temperature_K": 4.5, "superconducting_temperature_at_other_mu_star_K": {"0.10": 5.7, "0.16": 3.5}, "superconducting_temperature_anisotropic_K": 4.9, "superconducting_temperature_by_mcmillans_formula_K": 4.8, "superconducting_temperature_by_allen_and_dynes_formula_K": 5.0, "superconducting_gap_meV": 0.72, "gap_spread_percent": 46, "london_penetration_depth_nm": 98, "coherence_length_nm": 50, "sommerfeld_coefficient_with_phonon_enhancement_mJ_per_K2_per_mol_of_formula_units": 6.3, "states_of_both_spins_at_fermi_level_per_eV_per_atom": 0.49, "plasma_energy_eV": 2.7, "root_mean_square_fermi_speed_1e6_m_per_s": 0.31, "coupling_weighted_logarithmic_mean_phonon_energy_meV": 9.9, "coupling_weighted_root_mean_square_phonon_energy_meV": 12, "lambda_times_mean_square_phonon_energy_meV2": 120, "phonon_energy_below_which_half_of_lambda_lies_meV": 9.1, "highest_phonon_energy_meV": 30}, "structure": {"cell": {"a": 6.697, "c": 3.934}, "sites": [["Hf", "3f", 0.4027, 0, 0], ["Pd", "3g", 0.7342, 0, 0.5], ["As", "1a", 0, 0, 0], ["As", "2d", "1/3", "2/3", 0.5]], "relaxed_in": "r²SCAN", "starting_structure": "a calculated one from the Materials Cloud three-dimensional crystals database, as copied in the data set Massive Atomic Diversity"}, "ground_state": {"method": "r²SCAN", "program": "dft", "energy_above_hull_meV_per_atom": 111, "magnetic_order": "none"}, "notes_on_the_results": {"notes": ["The density of states is averaged over much less than 0.1 eV, and a mean over that range differs from it.", "The anisotropic transition temperature is from equations that let the gap vary over the Fermi surface, and follow the density of states away from the Fermi level. At a quarter of that temperature, the middle 90% of the states at the Fermi level have gaps of 0.61 to 0.96 meV, a spread of 46% of their mean.", "With an eighth of the points on the mesh for the Fermi surface, λ comes out 4% higher, and the transition 0.4 K higher. The density of states on the mesh for the Fermi surface is 3% below the converged one, so λ is probably about as much too low. The figure that is given for the states at the Fermi level is the converged one, and not the mesh's. The phonons' own mesh wasn't refined. At q = (0, 0, 0.5) and q = (0.5, 0, 0.5) in the reciprocal axes of the cell that is given, where a distortion would double the primitive cell, the phonons are merely interpolated, so an instability there could be missed.", "The remaining notes are on the crystal's structure and ground state.", "Another structure of this formula, one built by analogy with a form of HfNiAs, in space group Pnma, lies 14 meV per atom below the crystal."]}, "run_times": {"this_property": ["r²SCAN single point, 2 runs (9 atoms): 12 s (96 k-points) and 54 s (832 k-points) on 4 vCPUs (Intel Xeon).", "r²SCAN relaxation (9 atoms, 360 k-points, 2 steps): 40 s on 4 vCPUs (Intel Xeon).", "r²SCAN DFPT electron–phonon coupling with its ground state, Boltzmann resistivity and Eliashberg equations (9 atoms, 324 k-points, 12-point q-mesh, 6,144-point fine k- and q-mesh): 47 min on 60 vCPUs (AMD EPYC).", "Together these used 47 vCPU-hours."]}}